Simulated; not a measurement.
{"formula": "Sb2OSe2", "space_group": "Cmc2_1", "property": "electric field gradients and quadrupole couplings", "method": {"name": "r²SCAN", "program": "dft", "known_error": "In our tests on 74 crystals, 83 quadrupole couplings of various elements lay typically 10% from the measured ones, and within 25% four times in five, though small ones can be far off."}, "notes": ["The gradients are for atoms at rest. Vzz is the tensor's principal value of largest size. A coupling is the size of eQVzz/h, for the isotope's tabulated quadrupole moment Q (Stone, IAEA, INDC(NDS)-0833, 2021). A site's number counts its element's sites in the structure's order.", "Spin–orbit coupling is left out, which can move the gradients at and beside Sb. In our tests it moved some heavy elements' by next to nothing, and Bi's in Bi₂Se₃ by over half.", "The remaining notes are on the crystal's structure and ground state.", "With spin–orbit coupling a gap in r²SCAN is usually too narrow, so it needn't be nearer the real one than the gap without."], "caution": "Some of these results are doubtful; see the notes after them.", "values": {"sites": {"Sb1": {"Vzz_1e21_V_per_m2": -13.7, "asymmetry": 0.4, "Vzz_axis": "at 32° to its shortest bond (to O)", "isotope": "121Sb", "quadrupole_coupling_size_MHz": 180, "highest_NQR_line_MHz": 52.3}, "Sb2": {"Vzz_1e21_V_per_m2": -10.3, "asymmetry": 0.85, "Vzz_axis": "at 85° to its shortest bond (to O)", "isotope": "121Sb", "quadrupole_coupling_size_MHz": 135, "highest_NQR_line_MHz": 36.7}, "O": {"Vzz_1e21_V_per_m2": -9.91, "asymmetry": 0.26, "isotope": "17O", "quadrupole_coupling_size_MHz": 6.13, "highest_NQR_line_MHz": 1.81}, "Se1": {"Vzz_1e21_V_per_m2": 11.9, "asymmetry": 0.22}, "Se2": {"Vzz_1e21_V_per_m2": -8.66, "asymmetry": 0.09}}}, "structure": {"cell": {"a": 3.923, "b": 15.444, "c": 7.897}, "sites": [["Sb", "4a", 0, 0.0643, 0], ["Sb", "4a", 0, 0.3331, 0.1707], ["O", "4a", 0, 0.1065, 0.7554], ["Se", "4a", 0, 0.2879, 0.516], ["Se", "4a", 0, 0.4541, 0.892]], "relaxed_in": "r²SCAN", "starting_structure": "a calculated one from the Alexandria database"}, "ground_state": {"method": "r²SCAN", "program": "dft", "energy_above_hull_meV_per_atom": 125, "magnetic_order": "none"}, "notes_on_the_results": {"notes": ["By Löwdin's projections, Sb1's p orbital along the axis of Vzz holds 0.79 electrons, and the two across it 0.75 each on average; Sb2's p orbital along the axis of Vzz holds 0.79 electrons, and the two across it 0.66 each on average. These counts move charge from anions to cations, so they compare only between sites with like neighbours, and to about 0.03 electron. In our tests an imbalance of under 0.2 electron followed the gradient poorly.", "Where the asymmetry is near 1, Vzz's sign and axis say little.", "The remaining notes are on the crystal's structure and ground state.", "Another structure of this formula, one built by analogy with a form of Sb₂OS₂, in space group P-1, whose strongest bonds, judged by their lengths, form layers, lies 118 meV per atom below the crystal.", "Without spin–orbit coupling, a narrow gap in r²SCAN of a compound of Sb, Te, Hg or Tl can be too wide as well as too narrow."]}, "run_times": {"this_property": ["r²SCAN single point with electric field gradients (10 atoms, 160 k-points): 31 s on 4 vCPUs (Intel Xeon).", "r²SCAN single point (10 atoms, 160 k-points): 47 s on 4 vCPUs (Intel Xeon).", "Together these used 5.2 vCPU-minutes."]}}